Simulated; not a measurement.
{"formula": "RbNp2S6", "space_group": "Immm", "property": "magnetic ground state among collinear orders", "method": {"name": "r²SCAN+rVV10", "program": "dft", "known_error": "On compounds of Ce, Yb and the actinides in our tests, it told rightly whether a magnet has a net moment or is an antiferromagnet in 29 of 41, and gave moments to 30 of 43 that have no magnetic order."}, "notes": ["The moments are spins alone, and a site's is that within a sphere whose radius is about 0.4 of its atom's shortest bond.", "A label such as S1 counts that element's sites, in the structure's order.", "The values with spin–orbit coupling rest on a further run, with no atom moved and the spins started along c. All the others leave it out. A small change in an actinide's spin doesn't show that the coupling matters little.", "A partly filled 5f shell has several states in r²SCAN, and a calculation can end in one that is up to 0.1 eV per atom above the lowest, with another gap and another ranking of the magnetic orders.", "The moments on neptunium are the spins alone, without the orbital moment, which opposes the spin and is usually as large or larger. The real moments on neptunium, and their order, may be quite different, or they may vanish.", "The fillings of the 5f orbitals in these states weren't compared, so some of the difference between them may not be a coupling of the spins.", "r²SCAN puts the filled 5f levels of neptunium too high and the empty ones too low, which can close a gap.", "r²SCAN+rVV10 can give a metal moments that are too large, or that the real one lacks, and can choose the wrong order."], "caution": "Some of these results are doubtful; see the notes after them.", "structure": {"cell": {"a": 4.053, "b": 5.432, "c": 20.714}, "sites": [["Rb", "2a", 0, 0, 0], ["Np", "4j", 0.5, 0, 0.3137], ["S", "4i", 0, 0, 0.2224], ["S", "8l", 0, 0.192, 0.396]], "relaxed_in": "r²SCAN+rVV10", "starting_structure": "a calculated one from the Open Quantum Materials Database"}, "values": {"magnetic_order": "antiferromagnetic", "kind_of_order_is_decided_in_this_method": true, "net_moment_μB_per_formula_unit": 0.0, "site_moments_μB": {"Np": [3.3, -3.3], "S1": [0.04, -0.04]}, "with_spin_orbit": {"sizes_of_spin_moments_μB": {"Np": 3.11}}, "without_it_on_the_same_k_points": {"sizes_of_spin_moments_μB": {"Np": 3.3}}, "list_of_orders": [{"order": "the ground state's order (spins opposed in none of the Np–Np pairs at 4.08 Å, half at 4.27 Å, all at 5.46 Å and all at 7.65 Å)", "energy_meV_per_magnetic_atom": -83}, {"order": "spins opposed in none of the Np–Np pairs at 4.08 Å, half at 4.27 Å, all at 5.46 Å and none at 7.65 Å", "energy_meV_per_magnetic_atom": -83}, {"order": "spins opposed in all of the Np–Np pairs at 4.08 Å, half at 4.27 Å, all at 5.46 Å and none at 7.65 Å", "energy_meV_per_magnetic_atom": -82}, {"order": "spins opposed in all of the Np–Np pairs at 4.08 Å, half at 4.27 Å, all at 5.46 Å and all at 7.65 Å", "energy_meV_per_magnetic_atom": -82}, {"order": "parallel spins", "energy_meV_per_magnetic_atom": 0}]}, "ground_state": {"method": "r²SCAN+rVV10", "program": "dft", "energy_above_hull_meV_per_atom": 0}, "notes_on_the_results": {"notes": ["By their coarse meshes of k-points, the list's energies can be several meV off.", "Spins are parallel out to 4.05 Å, and opposed in half of the Np–Np pairs at 4.30 Å and in all at 5.43 Å. The spins form (011) layers 2.0 to 3.3 Å apart, two up and two down. The pairs that S bridges at over 140° are Np–S–Np at 5.43 Å (149°), all opposed.", "This is the lowest state found from ten collinear starts. The list's distances and energies, per Np, are from rougher runs with fewer k-points, on the structure relaxed from parallel spins. With the two compared states relaxed and with the full k-points, this state lies 89 meV per Np below parallel spins. The list leaves out further states, from +0.5 up.", "In its magnetic order, a distortion shifts atoms by up to 0.04 Å, which is averaged out in the structure that is given.", "Spin–orbit coupling takes the ground state's density of states at the Fermi level from 0.49 to 0.39 per eV per atom."]}}